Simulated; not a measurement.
{"formula": "U2IrC2", "space_group": "I4/mmm", "property": "optical response and colour of a metal", "method": {"name": "r²SCAN", "program": "dft", "known_error": "In our tests on 21 metals, its reflectance near 633 nm missed the measured one by 4 percentage points in the median, but by 19 to 28 in copper, TiN and AuAl₂, and in an earlier test by 38 in VN."}, "notes": ["The spectrum is that of independent particles, without local fields or spin–orbit coupling. The free electrons' damping isn't calculated, but taken as 0.1 eV. The transitions between bands are smeared by 0.1 eV, and their lifetimes, which would smooth peaks and dips, are left out.", "A reflectance is a flat surface's at normal incidence, and the colour is that of its mirror reflection in daylight. They and ε are means over polarisations. The film is free-standing and has that mean ε, and the sunlight is AM1.5G. The sphere is far smaller than the wavelength, and a value for a range is a mean over photon energy. The dip is the lowest clear local minimum from 390 to 750 nm, and its place is only rough.", "These are the figures of the magnetic order that is given, and can change much with that order. The plasma energy and colour can be far off if the moments are false. Correlation, which makes the electrons of a narrow f band heavier, is left out, so the real plasma energies are probably lower. r²SCAN misplaces the f levels of uranium, so the transitions from or to them are unreliable.", "The lowest plasmon is taken as the first energy at which ε₁ rises through zero with an ε₂ under 2, or under 5 if that zero is sharp. The strongest peak of energy loss can lie far higher. Over 8 eV ε₁ often grazes zero, so the plasmon can be many eV wide, and another zero could have counted. Its energy hasn't been tested against measurement.", "The remaining notes are on the crystal's structure and ground state.", "A partly filled 5f shell has several states in r²SCAN, and a calculation can end in one that is up to 0.1 eV per atom above the lowest, with another gap and another ranking of the magnetic orders. In our tests, r²SCAN's volumes for metals with moments on uranium ran from 4% too small to 7% too large. In our tests against measurement, r²SCAN bound uranium's carbides too weakly, by 0.05 to 0.3 eV per atom, and most where they have least carbon.", "DFT can miss strong correlation in the 5f bands of uranium, so the real states at the Fermi level may be quite different.", "r²SCAN can give a metal moments that are too large, or that the real one lacks, and can choose the wrong order."], "caution": "The crystal's structure or ground state is in some doubt; see the notes after the results.", "values": {"unscreened_plasma_energy_of_free_electrons_eV": 2.88, "least_unscreened_plasma_energy_over_polarisations_eV": 1.69, "polarisation_of_plasmon_and_onset": "across c", "lowest_plasmon_eV": 16.71, "interband_onset_eV": null, "reflectance_percent": {"450 nm": 51, "550 nm": 49, "633 nm": 53, "650 nm": 54}, "permittivity_at_633_nm": {"ε1": 2.6, "ε2": 21}, "dip_in_reflectance": {"wavelength_nm": 400, "reflectance_percent": 45}, "interband_ε2": {"0.5 eV": 44, "0.75 eV": 42, "1 eV": 40, "1.25 eV": 40, "1.5 eV": 25, "2 eV": 20, "3 eV": 14, "5 eV": 9.6}, "colour_CIELAB": {"L*": 76, "a*": 1, "b*": 0, "C*": 1}, "sunlight_absorbed_by_an_opaque_piece_percent": 44, "daylight_through_a_10_nm_film_percent": 23, "width_of_hyperbolic_range_eV": 0.0, "absorption_of_a_small_sphere_in_water_um2_per_um3": {"400 to 700 nm": 13, "700 to 1350 nm": 4.2}, "mean_interband_ε2_from_800_to_2500_nm": 39}, "structure": {"cell": {"a": 3.494, "c": 12.516}, "sites": [["U", "4e", 0, 0, 0.3542], ["Ir", "2a", 0, 0, 0], ["C", "4e", 0, 0, 0.1697]], "relaxed_in": "r²SCAN", "starting_structure": "a measured one from the Crystallography Open Database"}, "ground_state": {"method": "r²SCAN", "program": "dft", "energy_above_hull_meV_per_atom": 0, "magnetic_order": "ferromagnetic"}, "notes_on_the_results": {"notes": ["The free electrons' plasma energy is 2.88 eV (3.3 across c and 1.7 along c). The plasmon is given for light polarised across c, where the crystal conducts best. That polarisation's ε₁ first rises through zero at 0.50 eV, but with an ε₂ of 58 that is too damped to count as a plasmon. The lowest zero that is sharp, or has little loss, is the plasmon at 16.71 eV.", "For light polarised across c, the ε₂ of the transitions between bands is already over 1 at 0.3 eV, the lowest energy that is looked at, so no onset is given. A clear window, in which it stays under 1 just above the plasmon, is looked for only where the plasmon lies under 5 eV.", "At 633 nm, by axis, ε is −0.12 + 18i across c and 8.1 + 27i along c. Depending on the polarisation, it reflects 52% across c and 55% along c, a contrast of 3 points.", "The absorption of a small sphere of it in water has no strong, clear peak between 0.5 and 5 eV, but rises to 52 μm² per μm³ by 5 eV. The sphere's plasmon needs ε₁ near −3.5 and a small ε₂.", "From 5.56 eV to 6.74 eV, ε₁ is negative for one polarisation and positive for another, and that is the widest of several such stretches. But to count as hyperbolic it has to be larger in size than ε₂ in both, and no such range is 0.05 eV wide. Within that stretch it comes nearest at 6.48 eV, where ε is 1.3 + 6.3i across c and −0.93 + 6.3i along c.", "The remaining notes are on the crystal's structure and ground state.", "The ground state's moments on uranium are the spins alone, without the orbital moments that spin–orbit coupling brings. The real moments on uranium, and their order, may be quite different, and in many such metals they vanish.", "Spin–orbit coupling takes the ground state's density of states at the Fermi level from 0.67 to 0.87 per eV per atom. So large a change may come from a sharp peak, and is then unreliable."]}, "run_times": {"this_property": ["r²SCAN single point with independent-particle optics (5 atoms, 1,176 k-points, 53 empty bands, spin-polarised): 4.9 min on 4 vCPUs (AMD EPYC)."]}}